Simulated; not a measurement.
{"formula": "Ni2Te3", "space_group": "R-3m", "property": "one free layer's structure and bands, and the energy to peel it off the crystal", "method": {"name": "r²SCAN+rVV10", "program": "dft", "known_error": "In our tests its exfoliation energies lay within the wide scatter of measurements for three crystals and 35% under the one measurement for a fourth, and of gapless layers only graphene has been compared, whose work function it put 0.3 eV too low."}, "notes": ["Energies are for each Å² that the layer has in the crystal.", "The layer's values leave out spin–orbit coupling.", "The shortest contact between the crystal's layers is Te–Te.", "The layer was relaxed with about 14 Å of vacuum between its images, keeping its symmetry, and wasn't tested for distortions or unstable vibrations. Its cell is converged to about 0.3% by its stress, with any steps made between relaxations in fixed cells.", "The space group and the ground state are the bulk crystal's, as are the sizes of the errors in the later notes, though their warnings about the method hold for the layer too."], "caution": "The crystal's structure or ground state is in some doubt; see the notes after the results.", "structure": {"free_layer": {"layer_group_in_its_standard_setting": "p-3m1", "cell": {"a": 3.611, "b": 3.611, "gamma": 120.0}, "columns": ["element", "x", "y", "height_Å"], "atoms": [["Ni", 0.6667, 0.3333, -1.72], ["Ni", 0.3333, 0.6667, 1.72], ["Te", 0.3333, 0.6667, -3.116], ["Te", 0.0, 0.0, 0.0], ["Te", 0.6667, 0.3333, 3.116]], "relaxed_in": "r²SCAN+rVV10"}, "bulk_crystal": {"cell": {"a": 3.769, "c": 25.499}, "sites": [["Ni", "6c", 0, 0, 0.3975], ["Te", "3a", 0, 0, 0], ["Te", "6c", 0, 0, 0.2201]], "relaxed_in": "r²SCAN+rVV10", "starting_structure": "a calculated one from the Alexandria database"}}, "values": {"exfoliation_energy_meV_per_Å2": 38.6, "exfoliation_energy_meV_per_atom": 95, "exfoliation_energy_without_relaxing_the_layer_meV_per_Å2": 46.4, "layer_band_gap_eV": 0.0, "layer_states_at_fermi_level_per_eV_per_atom": 0.73, "layer_work_function_eV": 5.12, "layer_magnetic_order": "none", "layer_thickness_between_outermost_nuclei_Å": 6.23, "layer_strain_when_freed_percent": -4.2, "layer_spacing_in_the_crystal_Å": 8.5, "shortest_contact_between_layers_Å": 3.49}, "ground_state": {"method": "r²SCAN+rVV10", "program": "dft", "energy_above_hull_meV_per_atom": 82, "magnetic_order": "none"}, "notes_on_the_results": {"notes": ["The remaining notes are on the crystal's structure and ground state.", "Another structure of this formula, one built by analogy with a form of Pt₂Te₃, in space group R-3m too but with its atoms arranged differently, lies 51 meV per atom below the crystal."]}, "run_times": {"this_property": ["r²SCAN+rVV10 single point, 9 runs (5 atoms): from 9 s (225 k-points, cell with vacuum) to 43 s (1,800 k-points) on 4 vCPUs (Intel Xeon), summing to 3.7 min.", "r²SCAN+rVV10 single point (5 atoms, 1,800 k-points): 34 s on 16 vCPUs (Intel Xeon).", "r²SCAN+rVV10 relaxation in a fixed cell, 5 runs (5 atoms, 225 k-points, cell with vacuum): from 6 s to 9 s (both of those: 4 steps) on 16 vCPUs, summing to 36 s.", "r²SCAN+rVV10 single point with band energies (5 atoms, 225 k-points, bands at 115 k-points, cell with vacuum): 9 s on 16 vCPUs (Intel Xeon).", "Together these used 36 vCPU-minutes."]}}